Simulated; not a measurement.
{"formula": "GaAlAs2", "space_group": "P-4m2", "property": "a dopant's or impurity's charge states, levels and formation energy", "of": {"defect": "Li on Ga's site"}, "series": ["Guests on Ga's site in GaAlAs2 (P-4m2)", "Li on Ga's site in different crystals"], "results": {"r²SCAN": {"method": {"name": "r²SCAN supercell at one k-point, searched from several starting structures in PBEsol, corrected for its size, and set against HSE06's band edges, with the energies of the states that are stable or nearly so from a larger supercell of 96 atoms at four k-points", "program": "VASP 6.6.1 for the supercells and the alignment of the band edges, and our DFT code for the host's permittivities, gap in HSE06 and competing phases, with our own scripts for the search, the relaxations and the size correction", "known_error": "As it's run here, against 16 measured levels of s and p elements on a site (12 in Si or Ge), this method was 0.09 eV off on average, or 7% of the gap (34% at worst), where guessing mid-gap is 31% off. That passed our mark. It gave no value for 2 more. The tests of the method as it's run here weren't blind: the calculation, and our rules for which values count, were refined after results on those cases had been seen, though nothing was fitted to them. Formation energies were checked only for 8 interstitial 3d metals in Si, and were 0.43 eV (16%) from measured ones on average, and mostly too low.", "formation_energies": "They are VASP's, all lowered by 0.02 eV, which is our DFT code's difference from it on single points at a charge of −2, each with its own elements. That is because VASP's PAW files here are lighter."}, "values": {"host_band_gap_in_HSE06_eV": 1.85, "stable_charges": [0, -1, -2], "further_charges_may_be_stable": true, "transition_levels": [{"charges": "0/-1", "above_valence_band_eV": null, "below_conduction_band_eV": null}, {"charges": "-1/-2", "above_valence_band_eV": 0.4, "below_conduction_band_eV": 1.45}], "formation_energy_with_fermi_level_at_valence_band_top_eV": {"0": null, "-1": 2.56, "-2": 2.95}, "formation_energy_with_fermi_level_in_mid_gap_eV": 1.11, "growth_for_these_energies": {"favours_the_defect": "most", "chemical_potentials_from_elements_at_0_K_eV": {"Li": -1.24, "Ga": -0.9}, "in_equilibrium_with": ["solid LiAs₇ (structure by analogy)", "solid GaAs from the Materials Project", "solid AlAs from the Materials Project", "solid Li₃AlAs₂ (structure from our own calculations)"]}, "unpaired_electrons": {"-1": 1, "-2": 0}}, "bader_charges": {"method": "Bader's partition of r²SCAN's density in our DFT code, on VASP's structures and spins, in units of e. They are usually much smaller than formal charges.", "by_the_cell's_charge": {"−1": {"guest": 0.85, "atom_that_it_replaces": 0.79, "nearest_neighbours": [{"element": "As", "count": 4, "mean_charge": -1.63, "in_the_perfect_crystal": -1.45}]}, "−2": {"guest": 0.85, "atom_that_it_replaces": 0.79, "nearest_neighbours": [{"element": "As", "count": 4, "mean_charge": -1.69, "in_the_perfect_crystal": -1.45}]}}}, "second_code": {"method": "Our DFT code repeated the stable states in r²SCAN as single points on VASP's structures and spins, with its own PAW files and its own energies of the elements. It then searched each for a lower electronic state, with the spin free and the atoms held. The structures, the band edges, any change in a larger supercell and any hydrogen-like estimate are taken from the first calculation, so those aren't checked.", "levels_above_valence_band": {"(−1/−2)": {"VASP_eV": 0.4, "dft_eV": 0.39, "difference_as_percent_of_the_gap": -0.6}}, "formation_energy_from_the_elements_in_mid_gap": {"VASP_eV": 0.79, "dft_eV": 0.77, "difference_as_percent": -2.0}, "search_by_charge": {"−1": "It found no state more than 0.05 eV lower.", "−2": "It found no state more than 0.05 eV lower."}}}, "HSE06": {"method": {"name": "HSE06 supercell at one k-point, with the atoms relaxed from where r²SCAN left them after a search in PBEsol, and corrected for its size, with r²SCAN's changes of energy in a larger supercell of 96 atoms at four k-points", "program": "Our DFT code, after the semilocal runs in VASP 6.6.1, with our own scripts for the search, the relaxations and the size correction", "known_error": "As it's run here, against 18 measured levels of s and p elements on a site (13 in Si or Ge), this method was 0.08 eV off on average, or 9% of the gap (36% at worst), and mostly too high, where guessing mid-gap is 32% off. That passed our mark. The tests of the method as it's run here weren't blind: the calculation, and our rules for which values count, were refined after results on those cases had been seen, though nothing was fitted to them."}, "values": {"host_band_gap_eV": 1.85, "stable_charges": [0, -1, -2], "further_charges_may_be_stable": true, "transition_levels": [{"charges": "0/-1", "above_valence_band_eV": 0.25, "below_conduction_band_eV": 1.6, "doubt": "Its hole may be widely spread, which in so small a cell makes it too deep"}, {"charges": "-1/-2", "above_valence_band_eV": 0.49, "below_conduction_band_eV": 1.36, "doubt": "Its hole may be widely spread, which in so small a cell makes it too deep"}]}}, "DD-RSH-CAM": {"method": {"name": "DD-RSH-CAM supercell at one k-point, with the atoms relaxed from where r²SCAN left them after a search in PBEsol, and corrected for its size, with r²SCAN's changes of energy in a larger supercell of 96 atoms at four k-points", "program": "Our DFT code, after the semilocal runs in VASP 6.6.1, with our own scripts for the search, the relaxations and the size correction", "known_error": "As it's run here, against 16 measured levels of s and p elements on a site (13 in Si or Ge), this method was 0.10 eV off on average, or 10% of the gap (42% at worst), and mostly too high, where guessing mid-gap is 31% off. That passed our mark. It gave no value for 2 more. The tests of the method as it's run here weren't blind: the calculation, and our rules for which values count, were refined after results on those cases had been seen, though nothing was fitted to them."}, "values": {"host_band_gap_eV": 2.01, "stable_charges": [0, -1, -2], "further_charges_may_be_stable": true, "transition_levels": [{"charges": "0/-1", "above_valence_band_eV": 0.33, "below_conduction_band_eV": 1.68, "doubt": "Its hole may be widely spread, which in so small a cell makes it too deep"}, {"charges": "-1/-2", "above_valence_band_eV": 0.58, "below_conduction_band_eV": 1.43, "doubt": "Its hole may be widely spread, which in so small a cell makes it too deep"}]}}}, "agreement": "The functionals r²SCAN, HSE06 and DD-RSH-CAM agree that this defect can turn negative (an acceptor level), and that it is stable at a charge of 0, −1 and −2. A level counts here however deep it is, and needn't dope the crystal. Further charges may be stable in each. Of the levels that can be compared, (−1/−2) differs most: r²SCAN, HSE06 and DD-RSH-CAM put it 22%, 26% and 29% of the way up their gaps, and differ by 7% of the gap. Levels that aren't settled in r²SCAN are left out of this comparison, and may differ more. These results aren't independent: the hybrids start from r²SCAN's structures and spins, or from each other's, and try no other charge, and r²SCAN takes HSE06's band edges.", "formation_energy_from_the_elements_in_mid_gap": {"about": "The guest comes from its element at 0 K, and any atom that it replaces returns to its own, so no compound limits their chemical potentials. The Fermi level is in the middle of HSE06's gap, and each method has its own lowest charge there. The elements have r²SCAN's structures and magnetic orders in each method, but for weak moments and moves worth under 0.05 eV, and any change that r²SCAN found in a larger supercell is added in each. Unless it's noted otherwise, the r²SCAN and rev-vdW-DF2 values are VASP's, shifted by our DFT code's difference from it on single points in r²SCAN. The HSE06 value comes from the same code and supercells as its levels, with no dispersion forces. The rev-vdW-DF2 value comes from single points in VASP on r²SCAN's structures and spins, at each charge within 0.5 eV of the lowest in r²SCAN. HSE06's and rev-vdW-DF2's formation energies haven't been checked against measurements.", "r²SCAN": {"program": "VASP, shifted towards our DFT code", "charge": -2, "energy_eV": 0.77}, "HSE06": {"program": "our DFT code", "charge": -2, "energy_eV": 0.94, "by_charge_with_fermi_level_at_valence_band_top_eV": {"0": 2.05, "−1": 2.3, "−2": 2.79}}, "rev-vdW-DF2": {"program": "VASP, shifted towards our DFT code", "charge": -2, "energy_eV": 0.6}, "agreement": {"on_the_sign": "they agree", "spread_eV": 0.34, "spread_as_percent_of_the_mean_size": 44}}, "explaining_quantities": {"about": "These are for the first supercell, and the charges that came out stable, except those whose energy is only an estimate. Each functional relaxes from the last one's structure, and stops once it's predicted to gain under 8 meV more (16 in r²SCAN, after its first step), so distances may be a few hundredths of an Å off its own minimum, or still the last one's. One k-point can split bonds that should be equal, by as much as 6% for a soft centre in a narrow gap, and so a splitting of that size doesn't show a real distortion. A guest's move off its site may be false too. Orbitals are Kohn–Sham ones at the supercell's one k-point, which misses the band edges, and count from that functional's own valence-band top with no correction for the cell's charge, so they aren't transition levels. The nearest atoms needn't all be bonded.", "host_band_edges_on_r²SCAN's_structure_with_the_mean_potentials_aligned": {"r²SCAN": {"valence_band_top_eV": 0.0, "conduction_band_bottom_eV": 1.45}, "HSE06": {"valence_band_top_eV": -0.2, "conduction_band_bottom_eV": 1.65}}, "host_static_permittivity_in_r²SCAN_principal_values": [11.8, 11.8, 11.8], "r²SCAN": {"moments_and_shares": "within VASP's atomic spheres", "nearest_atoms_of_the_replaced_atom_Å": {"As": [2.46, 2.46, 2.46, 2.46]}, "by_charge": {"-1": {"nearest_atoms_Å": {"As": [2.43, 2.44, 2.48, 2.49]}, "guest_off_its_site_Å": 0.02, "largest_move_of_a_host_atom_Å": 0.07, "the_cell's_moment_μB": 1, "moment_on_the_guest_μB": 0.01, "highest_filled_orbital": {"eV": 0.04, "percent_on_the_guest": 1}, "lowest_empty_orbital": {"eV": 0.22, "percent_on_the_guest": 2}}, "-2": {"nearest_atoms_Å": {"As": [2.43, 2.44, 2.45, 2.45]}, "guest_off_its_site_Å": 0.03, "largest_move_of_a_host_atom_Å": 0.07, "the_cell's_moment_μB": 0, "highest_filled_orbital": {"eV": 0.15, "percent_on_the_guest": 2}, "lowest_empty_orbital": {"eV": 2.23, "percent_on_the_guest": 0}}}}, "HSE06": {"moments_and_shares": "Hirshfeld's and Voronoi's, in our DFT code", "nearest_atoms_of_the_replaced_atom_Å": {"As": [2.46, 2.46, 2.46, 2.46]}, "by_charge": {"0": {"nearest_atoms_Å": {"As": [2.41, 2.42, 2.51, 2.53]}, "guest_off_its_site_Å": 0.01, "largest_move_of_a_host_atom_Å": 0.09, "the_cell's_moment_μB": 0, "highest_filled_orbital": {"eV": -0.21, "percent_on_the_guest": 5}, "lowest_empty_orbital": {"eV": 0.32, "percent_on_the_guest": 3}}, "-1": {"nearest_atoms_Å": {"As": [2.43, 2.43, 2.49, 2.5]}, "guest_off_its_site_Å": 0.01, "largest_move_of_a_host_atom_Å": 0.08, "the_cell's_moment_μB": 1, "moment_on_the_guest_μB": 0.02, "highest_filled_orbital": {"eV": -0.01, "percent_on_the_guest": 2}, "lowest_empty_orbital": {"eV": 0.45, "percent_on_the_guest": 5}}, "-2": {"no_atom_moved_in_this_functional": true, "nearest_atoms_Å": {"As": [2.43, 2.44, 2.45, 2.45]}, "guest_off_its_site_Å": 0.03, "largest_move_of_a_host_atom_Å": 0.07, "the_cell's_moment_μB": 0, "highest_filled_orbital": {"eV": 0.1, "percent_on_the_guest": 4}, "lowest_empty_orbital": {"eV": 2.58, "percent_on_the_guest": 1}}}}, "DD-RSH-CAM": {"moments_and_shares": "Hirshfeld's and Voronoi's, in our DFT code", "nearest_atoms_of_the_replaced_atom_Å": {"As": [2.46, 2.46, 2.47, 2.47]}, "by_charge": {"0": {"nearest_atoms_Å": {"As": [2.4, 2.41, 2.5, 2.53]}, "guest_off_its_site_Å": 0.02, "largest_move_of_a_host_atom_Å": 0.08, "the_cell's_moment_μB": 0, "highest_filled_orbital": {"eV": -0.2, "percent_on_the_guest": 5}, "lowest_empty_orbital": {"eV": 0.48, "percent_on_the_guest": 3}}, "-1": {"nearest_atoms_Å": {"As": [2.42, 2.43, 2.48, 2.5]}, "guest_off_its_site_Å": 0.02, "largest_move_of_a_host_atom_Å": 0.08, "the_cell's_moment_μB": 1, "moment_on_the_guest_μB": 0.02, "highest_filled_orbital": {"eV": 0.0, "percent_on_the_guest": 2}, "lowest_empty_orbital": {"eV": 0.61, "percent_on_the_guest": 5}}, "-2": {"nearest_atoms_Å": {"As": [2.43, 2.43, 2.44, 2.44]}, "guest_off_its_site_Å": 0.03, "largest_move_of_a_host_atom_Å": 0.08, "the_cell's_moment_μB": 0, "highest_filled_orbital": {"eV": 0.11, "percent_on_the_guest": 4}, "lowest_empty_orbital": {"eV": 2.66, "percent_on_the_guest": 1}}}}}, "structure": {"host": {"relaxed_in": "r²SCAN", "relaxed_by": "our DFT code", "cell": {"a": 4.014, "c": 5.669}, "sites": [["Ga", "1a", 0, 0, 0], ["Al", "1c", 0.5, 0.5, 0.5], ["As", "2g", 0, 0.5, 0.2507]], "starting_structure": "an ordered model of a disordered alloy, made by putting other elements into a structure from the Materials Project or the Crystallography Open Database and relaxing it with the learned potential PET-OMat"}, "defect_in_r²SCAN": {"supercell_vectors_Å": [[-4.014, -8.028, -5.669], [4.014, -8.028, 5.669], [-8.028, 4.014, 5.669]], "the_16_nearest_atoms_from_the_guest_by_charge_Å": {"-1": [["As", 1.98, 0.0, -1.42], ["As", -1.98, -0.01, -1.41], ["As", -0.01, -2.01, 1.45], ["As", 0.0, 2.02, 1.45], ["Ga", -0.01, 3.96, -0.01], ["Ga", 0.0, -3.97, 0.01], ["Ga", 3.98, 0.0, -0.06], ["Ga", -3.99, -0.01, -0.08], ["Al", 2.03, 1.95, -2.84], ["Al", -2.04, 1.94, -2.84], ["Al", -1.99, 2.02, 2.82], ["Al", 1.98, -2.04, 2.82], ["Al", 2.03, -1.96, -2.84], ["Al", -1.99, -2.03, 2.82], ["Al", 1.99, 2.04, 2.82], ["Al", -2.03, -1.96, -2.84]], "-2": [["As", 0.0, 1.99, 1.4], ["As", -0.01, -1.99, 1.4], ["As", 1.98, 0.0, -1.45], ["As", -1.99, -0.01, -1.43], ["Ga", 3.96, 0.01, -0.07], ["Ga", -0.03, 3.96, 0.03], ["Ga", -0.01, -3.97, 0.04], ["Al", 1.94, -2.04, 2.8], ["Al", -1.97, 2.04, 2.79], ["Al", 1.95, 2.05, 2.81], ["Al", -1.97, -2.03, 2.8], ["Ga", -3.98, -0.01, -0.08], ["Al", 2.02, 1.96, -2.84], ["Al", -2.05, 1.95, -2.83], ["Al", 2.03, -1.96, -2.84], ["Al", -2.05, -1.96, -2.83]]}}}, "notes": {"on all the methods": ["Charges from 0 to −2 were calculated, in a supercell of 48 atoms whose images lie 10.6 Å apart. There, at one mean-value k-point, away from Γ, VASP relaxed 25 defect structures with PBEsol, and then, with r²SCAN, the best at each charge that the defect held. A relaxation stops, often at its first step in the second functional, once it is predicted to gain under 4 meV more in the first or 8 meV in the second (16 after its first step), and that gain is counted. One that runs out of steps may have up to 50 meV left. The size correction (after Kumagai and Oba) uses a static permittivity of 11.8. Of the structures in PBEsol, 16 began from random distortions, at charges of −1 and −2, and two of these came to no usable end. Where PBEsol left other forms near the best there, the lowest few were relaxed in r²SCAN too. That stage found no clearly lower state that is counted.", "Only the nearest neighbours are listed, so longer bonds may be left out.", "Every value leaves out spin–orbit coupling, which in r²SCAN narrows the host's gap by 0.10 eV (7%).", "The host was relaxed with its symmetry kept. On a coarser k-mesh that both codes took, VASP's gap with the supercell's PAW files differs from our DFT code's in HSE06 by −0.003 eV (−0.2%), and in DD-RSH-CAM by −0.003 eV (−0.2%).", "DD-RSH-CAM's share of exact exchange comes from the electronic permittivity in r²SCAN, and wasn't made self-consistent. Fitted to the screening in the random-phase approximation on r²SCAN's bands, its inverse range is 1.20 Å⁻¹.", "The search can still miss a lower structure. In 91 settled defects of a random sample, twelve further random starting structures at each charge that they held lowered the least energy at some Fermi level by over 0.1 eV in 11, in r²SCAN's first supercell. The median of those falls was 0.4 eV (17% of the gap), and the largest 1.9 eV. Counting unstable charges too, 27 of 424 states fell by over 0.1 eV. This record's values include no such further random structures.", "To scale any error here, 0.1 eV is 5.4% of this crystal's gap in HSE06. The tests and other runs of ours that the methods' notes cite mostly used earlier builds of the programs."], "on r²SCAN": ["Aligned by the mean electrostatic potential, HSE06's valence-band top lies 0.20 eV below r²SCAN's, and its conduction-band bottom 0.19 eV above r²SCAN's, whose gap is 1.45 eV with the supercell's settings. Unless it is said below, a deep level stays put while those edges move, so its depth changes by that edge's shift.", "With r²SCAN, VASP also relaxed the states that are stable or nearly so in a larger supercell, of 96 atoms whose images lie 13.9 Å apart, and corrected them likewise. That changed their energies by +0.09 eV at −1 and −0.03 eV at −2. In that cell they and the perfect crystal were last relaxed with four k-points in place of one, which by itself changed their energies by up to 0.01 eV, except that a state with a trapped or a widely spread carrier kept one, and takes that change from a state without it. The results include those changes, while the structures and the relaxation that follows a capture are the first cell's. Any other charge takes the change of the nearest one that was repeated. Counting from the valence-band top, the first cell alone gave (0/−1) not settled; (−1/−2) at 0.51 eV. A still larger cell might move (−1/−2) by up to as much again, either way.", "The level (0/−1) isn't given: a further hole may well be held like the one before it, but this method can't show how deeply. It isn't known whether the defect can turn positive. At a charge of −1 the hole has a wide orbital made of the band's own states, so that hole's energy is counted from the valence-band top, and moves with it from r²SCAN to HSE06.", "At a charge of −2, it has 4 As at 2.44 Å, where Ga had 4 As at 2.46 Å. At a charge of −1, with one unpaired electron and 32% of the atoms' spin on two As, it has 4 As at 2.43 to 2.49 Å, where Ga had 4 As at 2.46 Å.", "These energies put the crystal 4 meV per atom above its competing phases of other formulas, which is within the functional's error, so it is taken as level with them, which narrows the chemical potentials' range or fixes them.", "The following capture's numbers are only for information, and aren't settled, since a carrier has a wide orbital, which so small a cell confines. At a charge of −1 the defect can capture an electron from the conduction-band bottom, which frees 1.45 eV. The atoms then move, by 1.0 amu^½ Å in mass-weighted distance, and give 0.10 eV to phonons, so the emission peaks at 1.35 eV. Of that relaxation, 0.04 eV is the correction for the cell's size, mostly for the ions' polarisation beyond it. The motion and its forces are only those within the cell. They relax too little within the cell for the phonons' energy to be told from noise, but by a classical estimate the band is 0.17 eV wide at half its height at 300 K. As it came, that energy is 35 meV, for a Huang–Rhys factor of 2.7, which is only for information. The two states' parabolas cross 4.8 eV up, which is the classical barrier to capture without light. Any error in HSE06's gap passes into these energies.", "These numbers aren't settled, and are only for information. With the Fermi level at the valence-band top, the formation energy came out at 2.52 eV or less at a charge of 0. A bound isn't a run's energy, but that of the next charge with a weakly bound carrier added.", "With the Fermi level less than 0.37 eV below the conduction-band bottom its energy is below zero, so it would form until it had pushed the Fermi level back.", "The chemical potentials rest on energies at 0 K in r²SCAN, by our DFT code, of the elements, the host and any competing phases, each relaxed within its symmetry and searched for lower magnetic states in small cells. Those phases were picked from lists of known and predicted crystals by earlier calculations and learned potentials' estimates, so one may have been missed. Unmeasured cells that seem to be only the host with a little of the guest weren't counted.", "The potentials depend on a compound of which our lists have no measured structure. If it isn't really so stable, the defect would usually cost less."], "on HSE06": ["Our DFT code then relaxed the perfect cell and three of the defect's structures in HSE06, on the same lattice. The perfect cell's atoms hardly moved. The valence-band top and the gap of 1.85 eV are HSE06's by our DFT code for the crystal's own cell, whose atoms were relaxed likewise, but on a k-mesh and with its symmetry kept. That hardly changed the gap.", "A carrier is widely spread in the hybrid. In so small a cell such a hole's exchange with itself and the size correction tend to make its level too deep, and it may really be shallow.", "At each structure's end our DFT code searched for a lower electronic state, with the net spin free. The atoms were held in that search, so it can miss a state that is lower only once they have moved. For the states that count it found none more than 0.03 eV lower.", "With r²SCAN, VASP also relaxed the states that are stable or nearly so in a larger supercell, of 96 atoms whose images lie 13.9 Å apart, and corrected them likewise. That changed their energies by +0.09 eV at −1 and −0.03 eV at −2. In that cell they and the perfect crystal were last relaxed with four k-points in place of one, which by itself changed their energies by up to 0.01 eV, except that a state with a trapped or a widely spread carrier kept one, and takes that change from a state without it. HSE06 wasn't run in that cell, and its energies at those charges are given the same changes. A still larger cell might move a level by up to as much again, either way. Any other charge takes the change of the nearest one that was repeated.", "As the Fermi level rises through the gap, the defect's charge goes from 0 to −1, then −2. (0/−1) lies 0.25 eV above the valence-band top and 1.60 eV below the conduction-band bottom. (−1/−2) lies 0.49 eV above the valence-band top and 1.36 eV below the conduction-band bottom. No positive state was found to be stable in the gap.", "Counting from the valence-band top, the study from r²SCAN's energies, in the same gap, has (0/−1) not settled; (−1/−2) at 0.40 eV.", "At a charge of −2, it has 4 As at 2.44 Å, where Ga had 4 As at 2.46 Å. At a charge of −1, with one unpaired electron and 37% of the atoms' spin on two As, it has 4 As at 2.43 to 2.50 Å, where Ga had 4 As at 2.46 Å. At a charge of 0, it has 4 As at 2.41 to 2.53 Å, where Ga had 4 As at 2.46 Å.", "The defect's own relaxation in HSE06 gained 0.01 eV at 0, 0.01 eV at −1 and 0.00 eV at −2. At a charge of 0 and −1 a carrier has a wide orbital, which in so small a cell gains up to 0.12 eV too much by exchange with itself, so it may be bound that much less.", "The following capture's numbers are only for information, and aren't settled, since a carrier has a wide orbital, which so small a cell confines. At a charge of −1 the defect can capture an electron from the conduction-band bottom, which frees 1.36 eV. The atoms then move, by 1.2 amu^½ Å in mass-weighted distance, and give 0.13 eV to phonons, so the emission peaks at 1.23 eV. Of that relaxation, 0.05 eV is the correction for the cell's size, mostly for the ions' polarisation beyond it. The motion and its forces are only those within the cell. They relax too little within the cell for the phonons' energy to be told from noise, but by a classical estimate the band is 0.19 eV wide at half its height at 300 K. As it came, that energy is 34 meV, for a Huang–Rhys factor of 3.7, which is only for information. The two states' parabolas cross 3.0 eV up, which is the classical barrier to capture without light. Any error in HSE06's gap passes into these energies.", "No run was made at a positive charge, since the search stops where PBEsol shows no level of the defect's own for more holes, so such a state isn't ruled out.", "This Li has no valence electron left to give once the defect's charge is −2, so at 0 the further holes are on the host's atoms."], "on DD-RSH-CAM": ["Our DFT code then relaxed the perfect cell and three of the defect's structures in DD-RSH-CAM, on the same lattice. The perfect cell's atoms moved by up to 0.01 Å, which gained 0.01 eV, and the defect's structures were given the same moves beforehand. The valence-band top and the gap of 2.01 eV are DD-RSH-CAM's by our DFT code for the crystal's own cell, whose atoms were relaxed likewise, but on a k-mesh and with its symmetry kept. That narrowed the gap by 0.01 eV. DD-RSH-CAM's share of exact exchange falls from 100% at short range to 10% at long range, which is the inverse of the crystal's electronic permittivity, and is half way between at 0.4 Å.", "A carrier is widely spread in the hybrid. In so small a cell such a hole's exchange with itself and the size correction tend to make its level too deep, and it may really be shallow.", "At each structure's end our DFT code searched for a lower electronic state, with the net spin free. The atoms were held in that search, so it can miss a state that is lower only once they have moved. For the states that count it found none more than 0.03 eV lower.", "With r²SCAN, VASP also relaxed the states that are stable or nearly so in a larger supercell, of 96 atoms whose images lie 13.9 Å apart, and corrected them likewise. That changed their energies by +0.09 eV at −1 and −0.03 eV at −2. In that cell they and the perfect crystal were last relaxed with four k-points in place of one, which by itself changed their energies by up to 0.01 eV, except that a state with a trapped or a widely spread carrier kept one, and takes that change from a state without it. DD-RSH-CAM wasn't run in that cell, and its energies at those charges are given the same changes. A still larger cell might move a level by up to as much again, either way. Any other charge takes the change of the nearest one that was repeated.", "As the Fermi level rises through the gap, the defect's charge goes from 0 to −1, then −2. (0/−1) lies 0.33 eV above the valence-band top and 1.68 eV below the conduction-band bottom. (−1/−2) lies 0.58 eV above the valence-band top and 1.43 eV below the conduction-band bottom. No positive state was found to be stable in the gap.", "Counting from the valence-band top, the study from r²SCAN's energies, in HSE06's gap of 1.8 eV, has (0/−1) not settled; (−1/−2) at 0.40 eV. That puts (−1/−2) 1.45 eV below HSE06's conduction-band bottom.", "At a charge of −2, it has 4 As at 2.43 Å, where Ga had 4 As at 2.46 Å. At a charge of −1, with one unpaired electron and 38% of the atoms' spin on two As, it has 4 As at 2.42 to 2.50 Å, where Ga had 4 As at 2.46 Å. At a charge of 0, it has 4 As at 2.40 to 2.53 Å, where Ga had 4 As at 2.46 Å.", "The defect's own relaxation in DD-RSH-CAM gained 0.01 eV at 0, 0.01 eV at −1 and 0.01 eV at −2. At a charge of 0 and −1 a carrier has a wide orbital, which in so small a cell gains up to 0.19 eV too much by exchange with itself, so it may be bound that much less.", "The following capture's numbers are only for information, and aren't settled, since a carrier has a wide orbital, which so small a cell confines. At a charge of −1 the defect can capture an electron from the conduction-band bottom, which frees 1.43 eV. The atoms then move, by 1.3 amu^½ Å in mass-weighted distance, and give 0.12 eV to phonons, so the emission peaks at 1.31 eV. Of that relaxation, 0.04 eV is the correction for the cell's size, mostly for the ions' polarisation beyond it. The motion and its forces are only those within the cell. By the forces that set off that motion, the phonons' mean energy is 33 meV, and so the Huang–Rhys factor is 3.7. That makes the band 0.15 eV wide at half its height in the cold, and 0.20 eV at 300 K. The two states' parabolas cross 3.4 eV up, which is the classical barrier to capture without light. Any error in DD-RSH-CAM's gap passes into these energies.", "No run was made at a positive charge, since the search stops where PBEsol shows no level of the defect's own for more holes, so such a state isn't ruled out.", "This Li has no valence electron left to give once the defect's charge is −2, so at 0 the further holes are on the host's atoms."]}, "run_times": ["HSE06 single point, with a search for lower states, in our DFT code, 2 runs (48 atoms): 71 to 129 s each on 8 vCPUs (AMD EPYC).", "HSE06 relaxation, with a search for lower states, in our DFT code, 4 runs (48 atoms): 140 to 275 s each on 8 vCPUs (AMD EPYC, Intel Xeon).", "HSE06 band edges of the host in our DFT code (4 atoms): 5 s on 16 vCPUs (AMD EPYC).", "HSE06 relaxation of the host's own cell in our DFT code (4 atoms): 9 s on 8 vCPUs (AMD EPYC).", "HSE06 band edges of the host in our DFT code (4 atoms): 15 s on 8 vCPUs (Intel Xeon).", "DD-RSH-CAM single point, with a search for lower states, in our DFT code, 2 runs (48 atoms): 142 to 525 s each on 8 vCPUs (Intel Xeon).", "DD-RSH-CAM relaxation, with a search for lower states, in our DFT code, 4 runs (48 atoms): 261 to 482 s each on 8 vCPUs (AMD EPYC, Intel Xeon).", "DD-RSH-CAM band edges of the host in our DFT code (4 atoms): 6 s on 16 vCPUs (AMD EPYC).", "DD-RSH-CAM relaxation of the host's own cell in our DFT code (4 atoms): 11 s on 8 vCPUs (AMD EPYC).", "DD-RSH-CAM band edges of the host in our DFT code (4 atoms): 22 s on 8 vCPUs (Intel Xeon).", "HSE06 single point of a reference in our DFT code, 2 runs (1 to 4 atoms): 7 to 23 s each on 8 vCPUs (AMD EPYC).", "r²SCAN single point, with a search for lower states, in our DFT code, 3 runs (48 atoms): 24 to 52 s each on 8 vCPUs (AMD EPYC).", "r²SCAN single point of a reference in our DFT code, 2 runs (1 to 4 atoms): 3 to 4 s each on 8 vCPUs (AMD EPYC)."]}